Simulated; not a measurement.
{"formula": "K2PuSnBr8", "space_group": "P2/m", "property": "band gap", "method": {"name": "HSE06, without phonons or spin–orbit coupling", "program": "dft", "known_error": "We have no test on such magnets, and in our tests on four magnetic dioxides of actinides HSE06 missed the measured gap by 0.3 eV on average."}, "notes": ["Whether the gap is direct is judged in the zone of the magnetic cell, which is twice as large as the crystal's primitive cell and folds its bands.", "Spin–orbit coupling, which is left out, splits a partly filled f shell, and may change this gap markedly.", "The remaining notes are on the crystal's structure and ground state.", "A partly filled 5f shell has several states in r²SCAN, and a calculation can end in one that is up to 0.1 eV per atom above the lowest, with another gap and another ranking of the magnetic orders.", "r²SCAN puts the filled 5f levels of plutonium too high and the empty ones too low, so the real gap may be much wider than r²SCAN's, as it was by 1.5 to 2 eV in our tests of three dioxides.", "r²SCAN+rVV10 can choose the wrong magnetic order, or give one to a crystal that really has none."], "caution": "The crystal's structure or ground state is in some doubt; see the notes after the results.", "structure": {"cell": {"a": 6.777, "b": 8.805, "c": 7.322, "beta": 91.42}, "sites": [["K", "2i", 0, 0.2533, 0], ["Pu", "1g", 0.5, 0, 0.5], ["Sn", "1h", 0.5, 0.5, 0.5], ["Br", "2m", 0.2829, 0, 0.1751], ["Br", "2n", 0.2842, 0.5, 0.1741], ["Br", "4o", 0.2623, 0.2429, 0.6246]], "relaxed_in": "r²SCAN+rVV10", "starting_structure": "a calculated one from the Alexandria database"}, "values": {"band_gap_eV": 0.12, "gap_type": "indirect", "least_direct_gap_eV": 0.16, "band_gap_with_spin_orbit_eV": null}, "ground_state": {"method": "r²SCAN+rVV10", "program": "dft", "energy_above_hull_meV_per_atom": 115, "band_gap_eV": 0.22, "band_gap_with_spin_orbit_eV": 0.2, "magnetic_order": "antiferromagnetic"}, "notes_on_the_results": {"notes": ["HSE06 with spin–orbit coupling isn't set up here for magnets. The change that the coupling makes in r²SCAN+rVV10 would leave a gap of 0.10 eV, but what it does to this partly filled shell there needn't hold in HSE06.", "The remaining notes are on the crystal's structure and ground state.", "The ground state's moments on plutonium are the spins alone, without the orbital moments that spin–orbit coupling brings. The real moments on plutonium, and their order, may be quite different, or they may vanish."]}, "run_times": {"this_property": ["HSE06 single point with band energies, 5 runs (24 atoms, 12 k-points, spin-polarised): from 24 min to 1.8 h (both of those: bands at 5 k-points) on 32 vCPUs (Intel Xeon), summing to 4.0 h.", "PBEsol+U single point, 2 runs (24 atoms, 4 k-points, spin-polarised): 26 to 31 s each on 4 vCPUs (Intel Xeon).", "PBEsol+U search for the lowest filling of the orbitals (24 atoms, 4 k-points, spin-polarised, light settings): 4.3 min on 4 vCPUs (Intel Xeon).", "Together these used 128 vCPU-hours."]}}